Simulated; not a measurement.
{"what": "The least recoil energy that knocks In(OH₂) off a surface, as in sputtering and in the ion step of plasma atomic layer etching", "surface": "a rearranged form of amorphous InGaZnO₄ with OH, then modified (added HF: 8 in the cell, or 6.9 per nm²)", "kick": "It's given to the group In(OH₂), led by its In, along the outward normal. All its atoms get the same velocity, whereas a real collision usually hits one. Of a recoil of the In alone, only 86% would be the motion of the group as a whole, so its threshold could be quite different.", "series": "Other records change the material, its ending, the modifier, its coverage, the kicked atoms or the angle.", "method": "Born–Oppenheimer molecular dynamics in plane-wave PAW DFT, with r²SCAN in VASP, a cutoff of 400 eV and no dipole correction. It has Γ alone, Gaussian smearing of 0.08 eV, whose free energy it follows, and the PAW files F, Ga_d, H, In_d, O and Zn.", "search": "The kicked atoms are given one common velocity, and the rest start still, at 0 K. Velocity Verlet moves them on VASP's forces, with no thermostat and a time step that keeps each move under about 0.1 Å. As bonds stretch, the electrons are solved again from spin-polarised starts, and a lower state is taken. A trial near the threshold then goes back to about where that state became the lower. The energy that it still gains is added to the outward motion of the kicked atoms and their ligands. A trial ends once the leading atom has turned back, or has come clear, with whatever it carries, by 2.5 Å more than the covalent radii's sum and at least 4 Å, or by 0.8 Å less once it's over the whole slab and pulled by under 0.2 eV/Å. One that does neither in 1.6 ps or 700 steps, or that nears the slab's next image, counts as not leaving. One that is clear counts as leaving if it has energy to spare. That is its kinetic energy along the normal, less the binding that remains and the numerical drift of the total energy, of which a hot molecule, or one with atoms that weren't kicked, is charged only its rise's share. The binding comes from the slab and the fragment calculated apart, each neutral and as it stands. Kicks are tried until one that takes it off and one that doesn't lie within 6%. That assumes that a stronger kick never does less, which can fail where the atom runs into others or can take them with it.", "limits": "This is one site and one direction, and counts only the first flight. What leaves is taken to be neutral, and the electrons stay in their lowest state that was found. Their total spin is free to change, which a real flight may be too quick for, and would then cost more. There are no vibrations, which would spread the threshold, and no spin–orbit coupling, which would lower it for a heavy open-shell atom. It isn't the ion energy at which sputtering begins, since an ion passes on only part of its energy, and that has to be turned outwards.", "check_against_measurements": "Three thresholds in r²SCAN were checked against electron-beam damage. A threshold's largest part is the energy to free an atom, which was checked by 24 elements' cohesive energies, without zero-point or spin–orbit terms. In r²SCAN those are a mean of 0.36 eV (6%) off, and the differences between elements 0.51 eV (25%), of which 94% have the right sign. The three thresholds meet the marks that were set beforehand, and those differences miss theirs, of 20%. Neither check has a surface of this sort, so it's unchecked.", "slab": "Ga₁₂In₁₂Zn₁₂F₈H₂₂O₅₅, over 116 Å². The slab was cut from a glass that the learned potential PET-MAD-S 1.6 quenched from the melt, and that r²SCAN+rVV10 relaxed to zero stress. Its lower part is held, and carries three split water molecules. That potential placed the water, and annealed the slab, and r²SCAN+rVV10 then chose among several forms. This is one patch of 1.2 nm² of one glass, whose sites differ from each other and from other patches'. All that, and any count in its name, describes the surface as it was first made. A further search with nothing added, on learned potentials and then in DFT, found a rearranged form, which is the start here. Its energy against the first, in eV a cell, is -0.44 in r²SCAN+rVV10, -0.20 in RPBE and -0.43 in rev-vdW-DF2. Back bonds broken: 3 Ga–O, 2 In–O and 1 Zn–O. New ones: 2 In–O, 1 Ga–O and 1 Zn–O. A real surface needn't have this form. The modified layer is the lowest, in r²SCAN+rVV10 in our DFT code, of those that learned potentials proposed after 13,373 trial structures. A plasma leaves a layer that is less ordered, and often thicker. Its lattice is r²SCAN+rVV10's, from our DFT code. Its free atoms were relaxed in r²SCAN in VASP, to a largest force of 0.04 eV/Å.", "threshold_in_r²SCAN": {"no_threshold": "The search was stopped before any trial had given a result, for want of computing time."}, "doubts": ["Some of these results are doubtful; see the notes after them."], "the_kicked_atoms": {"about": "In r²SCAN, before the kick. Bonds are judged by distance, up to 1.25 times the covalent radii's sum, but none is counted between a compound's cations, and only one for an H on a non-metal. Bader's charges scatter by about 0.1 e between like atoms.", "kicked_mass_Da": 132.8, "depth_of_the_In_under_the_highest_atom_Å": 2.73, "bonds_to_the_rest_Å": {"In–O": [2.13, 2.13, 2.2, 2.21, 2.37]}, "bonds_within_the_group_Å": {"In–O": [2.13], "O–H": [0.99, 1.03]}, "in_the_way": "Going straight, a kicked In would pass 1.97 Å from O 93. They're 2.21 Å apart at rest, and their covalent radii sum to 2.08.", "Bader_charges_e": {"the_kicked_In": 1.98, "the_whole_group": 2.03, "mean_of_the_atoms_that_hold_it": {"O": -1.31}}, "the_slab's_gap_on_these_k_points_eV": 2.1}, "frozen_removal_energy": {"about": "The energy to take the kicked atoms far away with every atom frozen, theirs and the slab's, as single points on the r²SCAN structure. The slab and the free atoms are each neutral, and each the lowest that a few starting spins led to. The other methods start from r²SCAN's electronic states, and only rVV10 has long-range dispersion. Nothing relaxes, so it's more than a desorption energy.", "eV": {"r²SCAN": 13.73, "r²SCAN+rVV10": 14.13, "PBEsol": 13.32, "RPBE": 11.26, "HSE06": 14.33}, "the_methods": "agree that it costs energy", "spread_eV": 3.07, "spread_%_of_r²SCAN's": 22.4, "moments_in_r²SCAN_μB": {"free In(OH₂)": 1, "the slab that is left": 2.99}}, "tests_of_the_method": {"The frozen removal energy in r²SCAN on a shifted 2×2 mesh": {"eV": 13.77, "difference_eV": 0.03, "difference_%": 0.2}}, "structure": {"about": "In Å, with atoms counted from 0.", "cell": [[10.829, 0.0, 0.0], [0.318, 10.751, 0.0], [0.0, 0.0, 26.6]], "symbols": ["O", "O", "Zn", "Zn", "O", "In", "In", "O", "O", "O", "Zn", "O", "O", "In", "Ga", "Ga", "O", "O", "O", "O", "O", "Zn", "O", "In", "In", "O", "O", "O", "O", "In", "O", "In", "Zn", "O", "Ga", "Zn", "In", "O", "Zn", "O", "O", "H", "H", "O", "H", "H", "O", "H", "H", "O", "O", "Zn", "O", "Ga", "O", "O", "O", "Ga", "Ga", "In", "In", "In", "Ga", "O", "Ga", "O", "O", "O", "O", "O", "Ga", "Ga", "O", "O", "O", "In", "O", "O", "O", "Ga", "O", "O", "O", "Zn", "O", "O", "O", "O", "O", "Zn", "Zn", "O", "O", "O", "Ga", "O", "F", "Zn", "H", "H", "H", "H", "H", "H", "H", "H", "H", "F", "H", "H", "F", "H", "F", "F", "H", "F", "H", "F", "H", "H", "F"], "positions": [[8.868, 9.608, 3.05], [4.489, 2.702, 5.114], [3.717, 7.121, 3.902], [6.086, 3.032, 4.03], [6.423, 4.947, 3.963], [3.377, 4.463, 5.578], [2.622, 1.39, 5.402], [1.716, 3.176, 5.243], [3.888, 10.652, 4.162], [0.259, 7.92, 5.051], [0.766, 6.134, 4.088], [2.601, 5.678, 4.016], [10.501, 5.272, 5.447], [7.698, 0.346, 4.124], [4.83, 9.322, 5.173], [9.493, 8.29, 4.071], [5.386, 7.717, 4.442], [3.435, 8.628, 6.243], [8.09, 4.944, 6.619], [6.345, 10.305, 5.376], [8.415, 7.617, 5.45], [1.709, 9.127, 5.236], [9.246, 10.39, 5.787], [6.727, 6.307, 5.645], [10.23, 7.105, 6.838], [7.258, 2.042, 5.269], [2.184, 5.177, 7.183], [3.678, 0.929, 7.12], [9.913, 2.411, 6.734], [0.573, 3.853, 6.89], [4.987, 5.459, 6.582], [7.68, 9.351, 6.783], [4.381, 7.154, 7.381], [0.994, 0.127, 5.881], [10.218, 0.599, 6.681], [8.079, 2.971, 6.749], [5.629, 1.426, 6.6], [6.286, 7.765, 7.385], [2.419, 8.978, 7.968], [6.467, 2.804, 7.964], [10.09, 6.826, 2.95], [9.985, 6.903, 2.0], [9.552, 5.044, 5.396], [6.706, 1.677, 2.732], [6.159, 1.301, 2.038], [6.772, 5.285, 3.134], [2.513, 8.651, 3.381], [1.832, 8.44, 2.737], [3.297, 10.146, 3.561], [7.125, 5.633, 9.258], [6.719, 0.153, 8.012], [5.739, 4.572, 8.194], [1.4, 2.298, 8.28], [2.857, 1.276, 8.767], [9.87, 0.315, 8.574], [3.585, 1.901, 10.419], [8.852, 3.103, 9.102], [8.814, 4.93, 8.746], [7.119, 7.472, 9.044], [7.447, 1.499, 9.413], [2.001, 2.75, 11.967], [10.616, 2.135, 9.605], [4.633, 3.419, 10.693], [0.716, 1.065, 11.368], [7.647, 4.581, 11.471], [6.272, 0.527, 11.035], [8.148, 3.531, 12.974], [3.727, 3.967, 12.251], [6.454, 3.212, 10.947], [6.144, 8.3, 10.365], [7.354, 7.097, 13.617], [7.009, 9.467, 11.52], [8.342, 11.261, 13.665], [5.593, 9.75, 12.908], [2.76, 1.682, 13.649], [2.261, 5.444, 9.212], [0.532, 8.562, 7.82], [3.312, 7.392, 8.942], [10.48, 5.469, 8.192], [10.166, 9.265, 9.114], [8.774, 8.136, 8.359], [2.683, 10.344, 9.25], [4.196, 4.605, 9.397], [4.232, 7.855, 10.573], [2.282, 10.054, 14.078], [6.664, 5.853, 12.439], [8.101, 8.471, 12.663], [10.553, 6.657, 12.906], [0.961, 3.866, 10.475], [10.033, 8.446, 12.294], [1.717, 9.974, 10.831], [9.198, 5.254, 10.768], [11.032, 8.799, 10.682], [0.427, 3.927, 12.987], [0.051, 5.262, 11.582], [1.336, 6.412, 10.802], [4.362, 6.451, 11.911], [7.079, 1.92, 12.564], [5.309, 0.695, 10.963], [2.456, 0.72, 13.831], [5.577, 9.095, 13.651], [5.701, 6.082, 12.183], [9.23, 10.821, 13.515], [-0.01, 0.833, 11.986], [2.683, 9.455, 13.418], [1.002, 7.342, 10.664], [3.729, 4.952, 12.29], [5.385, 1.473, 13.491], [9.097, 3.386, 13.112], [3.751, 1.717, 13.673], [3.097, 8.957, 11.759], [1.314, 10.012, 13.93], [10.561, 10.128, 13.233], [8.544, 9.769, 10.39], [5.58, 10.699, 13.241], [8.571, 6.368, 14.7], [7.916, 10.856, 14.429], [8.84, 1.482, 11.102], [0.566, 4.287, 13.874], [9.995, 6.405, 13.667], [5.964, 7.79, 14.533]], "held_atoms": [0, 1, 2, 3, 4, 5, 6, 7, 8, 9, 10, 11, 12, 13, 14, 15, 16, 17, 18, 19, 20, 21, 22, 23, 24, 25, 26, 27, 28, 29, 30, 31, 32, 33, 34, 35, 36, 37, 38, 39, 40, 41, 42, 43, 44, 45, 46, 47, 48], "kicked_atoms": [60, 74, 99, 109], "direction_of_the_kick": [0, 0, 1]}, "notes_on_the_results": {"doubts": ["At 19.53 eV: The electrons didn't converge after 351 fs of a trajectory."]}, "run_times": ["r²SCAN relaxation in VASP (121 atoms): 1,158 s on 32 vCPUs (AMD EPYC).", "single point in VASP (r²SCAN), 4 runs (117 to 121 atoms): 155 to 1,695 s each on 32 vCPUs (AMD EPYC, Intel Xeon).", "single points of a free atom or molecule in VASP, in several spin states (r²SCAN) (4 atoms): 54 s on 16 vCPUs (AMD EPYC).", "single points in VASP (r²SCAN, r²SCAN+rVV10, PBEsol, RPBE), 2 runs (117 to 121 atoms): 227 to 1,412 s each on 32 vCPUs (AMD EPYC).", "single points of a free atom or molecule in VASP, in several spin states (r²SCAN, r²SCAN+rVV10, PBEsol, RPBE) (4 atoms): 128 s on 16 vCPUs (Intel Xeon).", "r²SCAN single point in VASP, with Bader's charges by critic2 (121 atoms): 127 s on 32 vCPUs (AMD EPYC).", "single points in VASP (r²SCAN, HSE06), 2 runs (117 to 121 atoms): 817 to 4,195 s each on 32 vCPUs (AMD EPYC).", "single points of a free atom or molecule in VASP, in several spin states (r²SCAN, HSE06) (4 atoms): 114 s on 16 vCPUs (AMD EPYC)."]}